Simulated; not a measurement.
{"formula": "Al2Si2O5(OH)4", "space_group": "P1", "property": "one free layer's structure and bands, and the energy to peel it off the crystal", "method": {"name": "r²SCAN+rVV10", "program": "dft", "known_error": "In our tests its exfoliation energies lay within the wide scatter of measurements for three crystals and 35% under the one measurement for a fourth, the gaps of 11 monolayers were on average a fifth narrower than tunnelling spectra give on a substrate (which itself narrows them), and the ionisation energies of three dichalcogenides were within 0.15 eV of the usual values on a substrate, so that with the narrow gaps their affinities came out 0.4 to 0.6 eV too large, while wide-gap BN's ionisation energy was 1.5 eV too small."}, "notes": ["The layers touch through hydrogen atoms and may be held by hydrogen bonds, which hold none of the crystals in our tests.", "A layer's two faces differ, and the crystal's layers all point one way, so the free layer's energy includes that of the field across it, which the crystal lacks.", "Here k is in the reciprocal vectors of the layer's cell.", "The layer is polar, so its ionisation energies and affinities are for its lower face and then its upper one, by the heights in its structure.", "The layer's values leave out spin–orbit coupling.", "The shortest contact between the crystal's layers is H–O.", "The layer was relaxed with about 14 Å of vacuum between its images, keeping its symmetry, and wasn't tested for distortions or unstable vibrations. Its cell is converged to about 0.3% by its stress, with any steps made between relaxations in fixed cells.", "The space group and the ground state are the bulk crystal's, as are the sizes of the errors in the later notes, though their warnings about the method hold for the layer too.", "The remaining notes are on the crystal's structure and ground state.", "The gap in r²SCAN+rVV10 is typically 20 to 30% too narrow, by our tests."], "caution": "Some of these results are doubtful; see the notes after them.", "structure": {"free_layer": {"layer_group_in_its_standard_setting": "p1", "cell": {"a": 5.068, "b": 5.138, "gamma": 119.66}, "columns": ["element", "x", "y", "height_Å"], "atoms": [["Al", 0.9849, 0.994, 0.682], ["Al", 0.3148, 0.6566, 0.691], ["H", 0.8685, 0.5494, -0.802], ["H", 0.4768, 0.1125, 1.901], ["H", 0.6867, 0.552, 1.998], ["H", 0.0541, 0.3201, 2.626], ["Si", 0.2914, 0.3144, -2.008], ["Si", 0.6328, 0.9687, -2.001], ["O", 0.9659, 0.0806, -2.626], ["O", 0.4017, 0.644, -2.614], ["O", 0.5398, 0.2175, -2.389], ["O", 0.2645, 0.3267, -0.384], ["O", 0.6484, 0.9435, -0.382], ["O", 0.0326, 0.7098, -0.323], ["O", 0.0143, 0.3244, 1.69], ["O", 0.2784, 0.9499, 1.69], ["O", 0.6535, 0.7117, 1.714]], "relaxed_in": "r²SCAN+rVV10"}, "bulk_crystal": {"cell": {"a": 5.142, "b": 5.141, "c": 7.338, "alpha": 74.44, "beta": 84.5, "gamma": 60.2}, "sites": [["Al", "1a", 0, 0, 0], ["Al", "1a", 0.3291, 0.3293, 0.0018], ["H", "1a", 0.3462, 0.5685, 0.2603], ["H", "1a", 0.4642, 0.9179, 0.8512], ["H", "1a", 0.6849, 0.8898, 0.2617], ["H", "1a", 0.9601, 0.2766, 0.2491], ["Si", "1a", 0.0055, 0.8013, 0.6126], ["Si", "1a", 0.6626, 0.4582, 0.6145], ["O", "1a", 0.0407, 0.7251, 0.8386], ["O", "1a", 0.056, 0.2261, 0.1351], ["O", "1a", 0.2767, 0.1065, 0.848], ["O", "1a", 0.2909, 0.6099, 0.1299], ["O", "1a", 0.3264, 0.6326, 0.5183], ["O", "1a", 0.6609, 0.3451, 0.8401], ["O", "1a", 0.6753, 0.992, 0.13], ["O", "1a", 0.785, 0.703, 0.5422], ["O", "1a", 0.8609, 0.1721, 0.518]], "relaxed_in": "r²SCAN+rVV10", "starting_structure": "a measured one from the Crystallography Open Database"}}, "values": {"exfoliation_energy_meV_per_Å2": 32.2, "exfoliation_energy_meV_per_atom": 44, "exfoliation_energy_without_relaxing_the_layer_meV_per_Å2": 64.5, "layer_band_gap_eV": 5.8, "layer_gap_is_direct": false, "layer_least_direct_gap_eV": 5.98, "layer_valence_top_at": "k = (0.5, 0)", "layer_conduction_bottom_at": "Γ", "layer_ionisation_energy_eV": [8.59, 6.69], "layer_electron_affinity_eV": [2.79, 0.88], "layer_step_in_vacuum_level_eV": 1.9, "layer_magnetic_order": "none", "layer_thickness_between_outermost_nuclei_Å": 5.25, "layer_strain_when_freed_percent": {"least": -1.5, "greatest": 0.1}, "layer_spacing_in_the_crystal_Å": 7.06, "shortest_contact_between_layers_Å": 1.99}, "ground_state": {"method": "r²SCAN+rVV10", "program": "dft", "energy_above_hull_meV_per_atom": 10, "magnetic_order": "none"}, "notes_on_the_results": {"notes": ["The layer changes its shape when it's freed, with atoms moving by up to 0.8 Å.", "Where the edges lie is less sure than the gap, since other valleys may come close.", "The layer's gap in HSE06 isn't given, since that is set up only for a layer with a gap of its own whose two faces' vacuum levels differ by under 0.5 eV."]}, "run_times": {"this_property": ["r²SCAN+rVV10 single point, 15 runs (17 atoms, 100 k-points): 6 to 11 s each on 16 vCPUs (AMD EPYC), summing to 2.0 min.", "r²SCAN+rVV10 single point, 2 runs (17 atoms, 25 k-points, cell with vacuum): 16 to 19 s each on 4 vCPUs (AMD EPYC).", "r²SCAN+rVV10 relaxation in a fixed cell, 11 runs (17 atoms): from 10 s (25 k-points, cell with vacuum, 4 steps) to 21 s (25 k-points, cell with vacuum, 12 steps) on 16 vCPUs (AMD EPYC), summing to 2.6 min.", "r²SCAN+rVV10 single point with band energies, 4 runs (17 atoms, 25 k-points, cell with vacuum): from 10 s (bands at 10 k-points) to 22 s (bands at 69 k-points) on 16 vCPUs (AMD EPYC), summing to 57 s.", "Together these used 91 vCPU-minutes."]}}